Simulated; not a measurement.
{"formula": "TlInGaBr3", "space_group": "P2_1/m", "property": "electric field gradients and quadrupole couplings", "method": {"name": "r²SCAN+rVV10", "program": "dft", "known_error": "In our tests on 74 crystals, 83 quadrupole couplings of various elements lay typically 10% from the measured ones, and within 25% four times in five, though small ones can be far off."}, "notes": ["The gradients are for atoms at rest. Vzz is the tensor's principal value of largest size. A coupling is the size of eQVzz/h, for the isotope's tabulated quadrupole moment Q (Stone, IAEA, INDC(NDS)-0833, 2021). A site's number counts its element's sites in the structure's order.", "Spin–orbit coupling is left out, which can move the gradients at and beside Tl and In. In our tests it moved some heavy elements' by next to nothing, and Bi's in Bi₂Se₃ by over half.", "We haven't compared a gradient at Tl with measurement, so the known error doesn't cover it.", "The remaining notes are on the crystal's structure and ground state.", "Without spin–orbit coupling, the gap in r²SCAN+rVV10 of a halide of Tl or Pb is typically about 10% too narrow."], "caution": "Some of these results are doubtful; see the notes after them.", "values": {"sites": {"Tl": {"Vzz_1e21_V_per_m2": -4.89, "asymmetry": 0.11}, "In": {"Vzz_1e21_V_per_m2": -6.95, "asymmetry": 0.52, "isotope": "115In", "quadrupole_coupling_size_MHz": 130, "highest_NQR_line_MHz": 21.2}, "Ga": {"Vzz_1e21_V_per_m2": 2.59, "asymmetry": 0.88, "isotope": "69Ga", "quadrupole_coupling_size_MHz": 10.7, "highest_NQR_line_MHz": 6.01}, "Br1": {"Vzz_1e21_V_per_m2": -10.5, "asymmetry": 0.26, "Vzz_axis": "at 75° to its shortest bond (to In)", "isotope": "79Br", "quadrupole_coupling_size_MHz": 78.4, "highest_NQR_line_MHz": 39.6}, "Br2": {"Vzz_1e21_V_per_m2": -9.95, "asymmetry": 0.29, "Vzz_axis": "at 90° to its shortest bond (to Ga)", "isotope": "79Br", "quadrupole_coupling_size_MHz": 74.3, "highest_NQR_line_MHz": 37.7}, "Br3": {"Vzz_1e21_V_per_m2": 15.9, "asymmetry": 0.27, "Vzz_axis": "towards a neighbouring Ga", "isotope": "79Br", "quadrupole_coupling_size_MHz": 119, "highest_NQR_line_MHz": 60.1}}}, "structure": {"cell": {"a": 8.405, "b": 4.256, "c": 10.504, "beta": 87.72}, "sites": [["Tl", "2e", 0.272, 0.25, 0.0876], ["In", "2e", 0.8394, 0.25, 0.3191], ["Ga", "2e", 0.5888, 0.25, 0.5459], ["Br", "2e", 0.0094, 0.25, 0.8492], ["Br", "2e", 0.1901, 0.25, 0.4048], ["Br", "2e", 0.4745, 0.25, 0.7819]], "relaxed_in": "r²SCAN+rVV10", "starting_structure": "a calculated one from the Alexandria database"}, "ground_state": {"method": "r²SCAN+rVV10", "program": "dft", "energy_above_hull_meV_per_atom": 78, "magnetic_order": "none"}, "notes_on_the_results": {"notes": ["By Löwdin's projections, Br1's p orbital along the axis of Vzz holds 1.85 electrons, and the two across it 1.74 each on average; Br2's p orbital along the axis of Vzz holds 1.83 electrons, and the two across it 1.72 each on average; Br3's p orbital along the axis of Vzz holds 1.66 electrons, and the two across it 1.82 each on average. These counts move charge from anions to cations, so they compare only between sites with like neighbours, and to about 0.03 electron. In our tests an imbalance of under 0.2 electron followed the gradient poorly.", "Where the asymmetry is near 1, Vzz's sign and axis say little.", "The remaining notes are on the crystal's structure and ground state.", "The crystal's relaxation moved far from the starting structure."]}, "run_times": {"this_property": ["r²SCAN+rVV10 single point with electric field gradients (12 atoms, 120 k-points): 6 s on 16 vCPUs (AMD EPYC).", "r²SCAN+rVV10 single point (12 atoms, 120 k-points): 6 s on 16 vCPUs (AMD EPYC).", "Together these used 3.2 vCPU-minutes."]}}